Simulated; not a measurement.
{"material": "I4/mcm CuAl₂(101) on Ccce AuSn₄(110)", "family": "joints between two conductors", "design": {"substrate": "AuSn4", "film": "CuAl2", "fit": 1}, "method": "One abrupt interface between two stoichiometric slabs in vacuum, at 0 K, with the film strained to the substrate. Indices are on the axes of each space group's standard setting. Each crystal was relaxed beforehand in r²SCAN+rVV10 in VASP. The learned potential PET-MAD ranked its faces and endings, and with D3 chose the arrangement, and but for magnetic metals and some other magnets set the film's thinning and inner displacements and each slab's far face, which DFT holds as they are. r²SCAN+rVV10 in our DFT code (PAW, 480 eV, dipole correction) relaxed up to 6 Å on each side of the interface, and the same atoms of each slab alone, for up to three pairs of endings. The values are those of the pair with the highest work of separation less the cost of its two cuts, which is the potential's less what the bare slabs gain in DFT.", "check_against_measurements": {"summary": "The works were compared with published values for 30 pairs. The 6 pairs of solid elements, whose values rest on estimated surface energies, were 0.27 J/m² off (root mean square), but the 24 of a metal on a carbide, nitride or boride, mostly measured as liquid drops and then raised by 28% (the median by which the solid metals' calculated surface energies exceed their liquids' measured surface tensions), were 1.3 J/m² too high on average, and their differences hardly beat predicting none (1.15 against 1.26 J/m²). The work functions of 41 faces, nearly all of elements, were 0.31 eV off, and 0.11 eV too low on average. Works between other compounds, and the distance, are unchecked. About a fifth of the library was added after this comparison: most of its magnets, ordered alloys and semimetals, every crystal of over 24 atoms, and those with Pr, Nd or a noble gas.", "properties": {"work of separation": {"bar": "missed, with an error in a change of 1.18 J/m², against a bar of 0.45 and 1.44 for predicting no change", "least_change_taken_as_resolved": "1.45 J/m²"}, "contact potential": {"bar": "missed, with an error in a change of 0.41 eV, against a bar of 0.30 and 0.82 for predicting no change", "least_change_taken_as_resolved": "0.45 eV"}}}, "warnings": ["Nothing tests how far the two crystals would react in time, or whether this interface could be grown. Other faces, endings or oxygen contents can give very different values."], "substrate": {"formula": "AuSn4", "space_group": "Ccce", "lattice_lengths_A": [6.533, 11.803, 6.516], "face": "(110)", "cells_in_the_ending": 1, "outer_planes_before_relaxing": "AuSn, Sn at 0.4 Å, Sn at 1.4 Å, Sn at 1.9 Å", "on_the_relaxed_bare_face": "each element's outermost atom lies at a depth of 0.0 Å for Sn and 0.6 Å for Au", "bare_work_function_eV": 4.3}, "film": {"formula": "CuAl2", "space_group": "I4/mcm", "lattice_lengths_A": [5.99, 5.99, 4.791], "face": "(101)", "cells_in_the_ending": 1, "outer_planes_before_relaxing": "Al, Cu at 0.3 Å, Al at 0.7 Å, Al at 1.9 Å", "on_the_relaxed_bare_face": "each element's outermost atom lies at a depth of 0.0 Å for Al and 0.2 Å for Cu", "note": "The lattice lengths are the unstrained crystal's, and the bare levels the strained film's.", "bare_work_function_eV": 4.73}, "fit": "6 cells of CuAl₂(101) on 3 of AuSn₄(110), with [13-1] along [1-12], in 131.8 Å² and 201 atoms; the film is strained by +0.7% and −5.0% in the plane and +2.7% along its normal", "values": {"work_of_separation_J_per_m2": 1.49, "shortest_distance_across_A": 2.47, "contact_potential_eV": 0.43}, "standard_errors": {}, "definitions": {"work_of_separation_J_per_m2": "The energy to part the interface into two relaxed slabs, with the film still strained.", "shortest_distance_across_A": "The shortest distance between an atom of the substrate and one of the film.", "contact_potential_eV": "The film's work function less the substrate's, on the bare faces that join."}, "search": ["the learned potential PET-MAD, with D3's dispersion, relaxed 48 placings of 3 pairs of endings, and has a work of separation of 1.65 J/m² for this one", "AuSn₄ ends, before relaxing and in one cell of its face, in AuSn, Sn at 0.4 Å, Sn at 1.4 Å, Sn at 1.9 Å", "CuAl₂ ends, before relaxing and in one cell of its face, in Al, Cu at 0.3 Å, Al at 0.7 Å, Al at 1.9 Å"], "other_endings": ["in the same DFT with AuSn₄ ending in Sn, AuSn at 1.1 Å, Sn at 1.4 Å, Sn at 2.3 Å, which ranks 0.10 J/m² behind: contact potential +0.48 eV and work of separation 1.37 J/m², with a bare work function of 4.25 eV for AuSn₄ and Al–Au nearest across (its joined cell's furthest atom, of Al, moved 1.37 Å; less sure, for a rearranged joined cell)", "in the same DFT with AuSn₄ ending in Sn, AuSn at 1.6 Å, Sn at 1.9 Å, Sn at 2.9 Å, which ranks 0.14 J/m² behind: contact potential +0.46 eV and work of separation 1.35 J/m², with a bare work function of 4.27 eV for AuSn₄ and Al–Au nearest across (its joined cell's furthest atom, of Sn, moved 2.98 Å; less sure, for a rearranged joined cell and a rearranged bare slab)"], "bonding": "shortest distance across 2.47 Å (Al–Au, the film's atom first); contacts within 1.17 times their covalent radii and 0.7 Å of both atoms' shortest: Al–Au 3.8 per nm² at 2.47–2.73 Å, Cu–Sn 6.1 per nm² at 2.59–3.12 Å, Cu–Au 2.3 per nm² at 2.62–2.77 Å, Al–Sn 6.8 per nm² at 2.68–3.03 Å", "structure": {"cell_A": [[6.516, 6.745, 0.0], [-13.031, 6.745, 0.0], [0.0, 0.0, 40.32]], "symbols": "Sn Sn Sn Au Sn Sn Sn Sn Au Sn Sn Sn Sn Au Sn Sn Sn Sn Au Sn Sn Sn Sn Au Sn Sn Sn Sn Au Sn Sn Sn Sn Au Sn Sn Sn Sn Au Sn Sn Sn Sn Au Sn Sn Sn Sn Au Sn Sn Sn Sn Au Sn Sn Sn Sn Au Sn Sn Sn Sn Au Sn Sn Sn Sn Au Sn Sn Sn Sn Au Sn Al Cu Al Al Cu Al Al Cu Al Al Cu Al Al Cu Al Al Cu Al Al Cu Al Al Cu Al Al Cu Al Al Cu Al Al Cu Al Al Cu Al Al Cu Al Al Cu Al Al Cu Al Al Cu Al Al Cu Al Al Cu Al Al Cu Al Al Cu Al Al Cu Al Al Cu Al Al Cu Al Al Cu Al Al Cu Al Al Cu Al Al Cu Al Al Cu Al Al Cu Al Al Cu Al Al Cu Al Al Cu Al Al Cu Al Al Cu Al Al Cu Al Al Cu Al Al Cu Al Al Cu Al Al Cu Al Al Cu Al Al Cu Al Al Cu Al", "substrate_atoms": 75, "positions_from_the_learned_potential_A": [[-4.67, 11.65, 6.8], [-4.79, 8.15, 7.37], [-1.88, 8.13, 8.3], [-6.5, 12.86, 8.59], [-2.21, 11.14, 8.51], [-5.33, 10.42, 9.53], [-4.25, 7.13, 10.2], [-7.67, 6.61, 11.09], [-3.26, 11.42, 11.25], [-1.09, 9.59, 11.36], [-4.34, 9.07, 12.45], [-5.43, 12.32, 12.96], [-8.69, 5.03, 13.95], [-6.52, 9.91, 14.14], [-2.18, 8.04, 14.32], [-5.41, 7.52, 15.25], [-4.35, 10.81, 15.9], [-1.09, 10.18, 16.89], [-3.32, 8.38, 16.96], [-7.74, 6.46, 16.87], [-10.8, 5.98, 18.26], [-5.56, 9.44, 18.78], [-2.74, 8.19, 19.72], [-6.8, 7.03, 19.46], [-8.41, 4.72, 19.72], [1.85, 4.91, 6.8], [-11.31, 8.15, 7.37], [-8.4, 8.13, 8.3], [0.02, 6.12, 8.59], [-8.72, 11.14, 8.51], [1.19, 3.68, 9.53], [-10.77, 7.13, 10.2], [5.36, 6.61, 11.09], [3.26, 4.67, 11.25], [-7.61, 9.59, 11.36], [2.18, 2.33, 12.45], [1.08, 5.58, 12.96], [4.34, 5.03, 13.95], [0.0, 3.16, 14.14], [-8.69, 8.04, 14.32], [-11.92, 7.55, 15.28], [2.13, 4.08, 15.91], [-7.61, 10.34, 16.71], [-9.81, 8.4, 16.9], [5.52, 6.64, 17.19], [2.14, 5.96, 18.35], [0.98, 2.95, 19.2], [-9.03, 8.77, 19.52], [0.18, 0.29, 19.8], [-8.26, 11.56, 19.58], [-4.67, 4.91, 6.8], [1.72, 8.15, 7.37], [-1.88, 1.39, 8.3], [-6.5, 6.12, 8.59], [-2.21, 4.39, 8.51], [-5.33, 3.68, 9.53], [2.26, 7.13, 10.2], [-1.16, 6.61, 11.09], [-3.26, 4.67, 11.25], [-1.09, 2.84, 11.36], [-4.34, 2.33, 12.45], [-5.43, 5.58, 12.96], [-2.18, 5.03, 13.95], [0.0, 9.91, 14.14], [-2.18, 1.29, 14.32], [1.2, 7.54, 15.3], [-4.33, 3.96, 15.84], [-1.08, 3.53, 16.89], [3.28, 8.36, 17.09], [-1.05, 6.6, 17.02], [-4.65, 5.97, 18.08], [-5.4, 2.84, 19.03], [-2.57, 1.71, 19.89], [-0.07, 7.0, 19.68], [-2.21, 5.08, 19.48], [1.17, 4.52, 33.52], [2.44, 6.55, 33.33], [4.35, 4.91, 33.12], [-9.87, 9.63, 31.72], [1.75, 7.9, 31.35], [1.9, 5.49, 30.99], [4.23, 4.87, 29.81], [-8.65, 9.2, 29.43], [2.99, 7.49, 29.18], [1.81, 5.48, 27.83], [-9.36, 10.52, 27.55], [4.92, 5.85, 27.2], [2.89, 7.49, 25.98], [3.05, 5.09, 25.62], [-8.15, 10.1, 25.33], [4.83, 5.86, 24.0], [2.3, 6.43, 23.7], [2.47, 3.99, 23.4], [-8.26, 10.1, 22.27], [1.79, 7.81, 21.55], [3.49, 6.01, 21.64], [-12.95, 6.77, 33.52], [1.36, 2.05, 33.33], [-9.77, 7.16, 33.12], [-4.44, 11.88, 31.72], [0.67, 3.4, 31.35], [0.82, 0.99, 30.99], [-9.89, 7.12, 29.81], [-3.22, 11.45, 29.43], [1.9, 3.0, 29.18], [0.73, 0.98, 27.83], [-10.45, 6.02, 27.55], [-9.19, 8.1, 27.2], [1.81, 3.0, 25.98], [-11.06, 7.33, 25.64], [-9.21, 5.63, 25.33], [-9.31, 8.1, 23.95], [1.26, 1.89, 23.73], [-11.71, 6.19, 23.5], [-9.38, 5.59, 22.37], [0.69, 3.25, 21.81], [-10.88, 7.8, 21.47], [-7.52, 9.02, 33.52], [-6.25, 11.04, 33.33], [-4.34, 9.41, 33.12], [-5.53, 7.38, 31.72], [-6.94, 12.39, 31.35], [-6.78, 9.99, 30.99], [-4.46, 9.37, 29.81], [-4.31, 6.95, 29.43], [-5.7, 11.99, 29.18], [-6.87, 9.97, 27.83], [-5.02, 8.27, 27.55], [-3.76, 10.35, 27.2], [-5.8, 11.98, 26.03], [-5.64, 9.57, 25.62], [-3.75, 7.89, 25.34], [-3.86, 10.34, 24.01], [-6.37, 10.87, 23.73], [-6.26, 8.46, 23.37], [-3.88, 7.89, 22.36], [-6.98, 12.19, 21.78], [-5.2, 10.36, 21.5], [-8.6, 4.52, 33.52], [-7.33, 6.55, 33.33], [-5.43, 4.91, 33.12], [-0.1, 9.63, 31.72], [-8.02, 7.9, 31.35], [-7.87, 5.49, 30.99], [-5.54, 4.87, 29.81], [1.12, 9.2, 29.43], [-6.79, 7.49, 29.18], [-7.96, 5.48, 27.83], [-6.1, 3.78, 27.55], [-4.85, 5.85, 27.2], [-6.88, 7.49, 25.97], [-6.72, 5.08, 25.63], [-4.88, 3.34, 25.32], [-4.89, 5.85, 24.09], [-7.42, 6.39, 23.71], [-7.19, 4.0, 23.39], [-4.85, 3.5, 22.04], [-8.18, 7.67, 21.72], [-6.02, 6.08, 21.62], [-3.17, 6.77, 33.52], [-1.9, 8.8, 33.33], [0.0, 7.16, 33.12], [-1.18, 5.13, 31.72], [-2.59, 10.14, 31.35], [-2.44, 7.74, 30.99], [-0.11, 7.12, 29.81], [0.03, 4.7, 29.43], [-1.36, 9.74, 29.18], [-2.53, 7.73, 27.83], [-0.67, 6.02, 27.55], [0.58, 8.1, 27.2], [-1.45, 9.76, 25.97], [-1.28, 7.35, 25.63], [0.58, 5.67, 25.36], [0.51, 8.07, 23.94], [-1.94, 8.68, 23.7], [-1.73, 6.22, 23.41], [0.5, 5.67, 21.95], [-2.69, 10.0, 21.76], [-0.56, 8.71, 21.55], [-4.26, 2.27, 33.52], [-2.99, 4.3, 33.33], [-1.08, 2.67, 33.12], [4.25, 7.38, 31.72], [-3.68, 5.65, 31.35], [-3.53, 3.24, 30.99], [-1.2, 2.62, 29.81], [5.46, 6.95, 29.43], [-2.44, 5.24, 29.18], [-3.62, 3.23, 27.83], [-1.76, 1.53, 27.55], [-0.5, 3.6, 27.2], [-2.53, 5.26, 25.99], [-2.39, 2.82, 25.63], [-0.53, 1.1, 25.35], [-0.52, 3.61, 24.13], [-3.07, 4.17, 23.76], [-2.99, 1.76, 23.37], [-0.62, 1.14, 22.23], [-3.59, 5.57, 21.77], [-1.72, 3.74, 21.74]], "relaxed_positions_A": [[-4.67, 11.65, 6.8], [-4.79, 8.15, 7.37], [-1.88, 8.13, 8.3], [-6.5, 12.86, 8.59], [-2.21, 11.14, 8.51], [-5.33, 10.42, 9.53], [-4.25, 7.13, 10.2], [-7.67, 6.61, 11.09], [-3.26, 11.42, 11.25], [-1.09, 9.59, 11.36], [-4.34, 9.07, 12.45], [-5.43, 12.32, 12.96], [-8.69, 5.03, 13.95], [-6.52, 9.91, 14.14], [-2.18, 8.04, 14.32], [-5.42, 7.53, 15.26], [-4.36, 10.85, 15.84], [-1.07, 10.1, 17.04], [-3.36, 8.41, 16.96], [-7.79, 6.43, 16.88], [-10.86, 6.04, 18.17], [-5.58, 9.3, 18.86], [-2.7, 8.18, 19.74], [-6.84, 6.91, 19.49], [-8.59, 4.73, 19.68], [1.85, 4.91, 6.8], [-11.31, 8.15, 7.37], [-8.4, 8.13, 8.3], [0.02, 6.12, 8.59], [-8.72, 11.14, 8.51], [1.19, 3.68, 9.53], [-10.77, 7.13, 10.2], [5.36, 6.61, 11.09], [3.26, 4.67, 11.25], [-7.61, 9.59, 11.36], [2.18, 2.33, 12.45], [1.08, 5.58, 12.96], [4.34, 5.03, 13.95], [0.0, 3.16, 14.14], [-8.69, 8.04, 14.32], [-11.9, 7.58, 15.26], [2.11, 4.14, 15.86], [-7.61, 10.3, 16.75], [-9.85, 8.46, 16.92], [5.52, 6.63, 17.18], [2.11, 5.96, 18.3], [1.09, 2.9, 19.19], [-8.96, 8.76, 19.57], [0.19, 0.3, 19.82], [-8.26, 11.59, 19.59], [-4.67, 4.91, 6.8], [1.72, 8.15, 7.37], [-1.88, 1.39, 8.3], [-6.5, 6.12, 8.59], [-2.21, 4.39, 8.51], [-5.33, 3.68, 9.53], [2.26, 7.13, 10.2], [-1.16, 6.61, 11.09], [-3.26, 4.67, 11.25], [-1.09, 2.84, 11.36], [-4.34, 2.33, 12.45], [-5.43, 5.58, 12.96], [-2.18, 5.03, 13.95], [0.0, 9.91, 14.14], [-2.18, 1.29, 14.32], [1.22, 7.56, 15.29], [-4.34, 3.99, 15.83], [-1.11, 3.58, 16.99], [3.27, 8.35, 17.08], [-1.02, 6.66, 17.03], [-4.67, 5.97, 18.06], [-5.26, 2.73, 19.04], [-2.47, 1.68, 19.94], [-0.03, 6.98, 19.73], [-2.24, 5.09, 19.5], [1.14, 4.55, 33.55], [2.41, 6.57, 33.36], [4.31, 4.94, 33.15], [-9.91, 9.65, 31.75], [1.72, 7.92, 31.38], [1.87, 5.52, 31.02], [4.19, 4.9, 29.84], [-8.69, 9.23, 29.46], [2.95, 7.52, 29.21], [1.78, 5.5, 27.86], [-9.4, 10.55, 27.58], [4.89, 5.88, 27.23], [2.86, 7.51, 26.02], [3.04, 5.1, 25.65], [-8.16, 10.11, 25.35], [4.85, 5.84, 24.07], [2.31, 6.43, 23.75], [2.5, 3.99, 23.44], [-8.23, 10.12, 22.32], [1.84, 7.8, 21.61], [3.56, 6.02, 21.71], [-12.98, 6.8, 33.55], [1.32, 2.08, 33.36], [-9.8, 7.19, 33.15], [-4.48, 11.9, 31.75], [0.63, 3.43, 31.38], [0.78, 1.02, 31.02], [-9.92, 7.15, 29.84], [-3.26, 11.48, 29.46], [1.86, 3.02, 29.21], [0.69, 1.01, 27.86], [-10.48, 6.05, 27.58], [-9.23, 8.13, 27.23], [1.78, 3.02, 26.01], [-11.07, 7.34, 25.67], [-9.22, 5.64, 25.34], [-9.29, 8.1, 24.01], [1.29, 1.89, 23.75], [-11.66, 6.17, 23.56], [-9.34, 5.59, 22.41], [0.75, 3.23, 21.81], [-10.89, 7.74, 21.49], [-7.55, 9.05, 33.55], [-6.28, 11.07, 33.36], [-4.38, 9.44, 33.15], [-5.56, 7.41, 31.75], [-6.97, 12.42, 31.38], [-6.82, 10.01, 31.02], [-4.49, 9.4, 29.84], [-4.35, 6.98, 29.46], [-5.74, 12.02, 29.21], [-6.91, 10.0, 27.86], [-5.05, 8.3, 27.58], [-3.8, 10.37, 27.23], [-5.84, 11.99, 26.07], [-5.64, 9.58, 25.65], [-3.76, 7.9, 25.35], [-3.85, 10.33, 24.04], [-6.36, 10.88, 23.78], [-6.22, 8.45, 23.43], [-3.85, 7.87, 22.41], [-6.91, 12.19, 21.81], [-5.17, 10.34, 21.53], [-8.64, 4.55, 33.55], [-7.37, 6.57, 33.36], [-5.46, 4.94, 33.15], [-0.13, 9.65, 31.75], [-8.06, 7.92, 31.38], [-7.9, 5.52, 31.02], [-5.58, 4.9, 29.84], [1.08, 9.23, 29.46], [-6.82, 7.52, 29.21], [-7.99, 5.5, 27.86], [-6.14, 3.8, 27.58], [-4.88, 5.88, 27.23], [-6.92, 7.51, 26.01], [-6.73, 5.09, 25.67], [-4.89, 3.37, 25.34], [-4.88, 5.85, 24.12], [-7.41, 6.39, 23.74], [-7.18, 3.99, 23.45], [-4.84, 3.48, 22.16], [-8.13, 7.69, 21.77], [-6.0, 6.04, 21.65], [-3.21, 6.8, 33.55], [-1.94, 8.82, 33.36], [-0.03, 7.19, 33.15], [-1.22, 5.16, 31.75], [-2.63, 10.17, 31.38], [-2.47, 7.76, 31.02], [-0.15, 7.15, 29.84], [-0.0, 4.73, 29.46], [-1.39, 9.77, 29.21], [-2.56, 7.75, 27.86], [-0.71, 6.05, 27.58], [0.55, 8.13, 27.23], [-1.47, 9.76, 26.01], [-1.3, 7.35, 25.66], [0.55, 5.66, 25.36], [0.53, 8.09, 24.02], [-1.93, 8.67, 23.73], [-1.69, 6.22, 23.43], [0.54, 5.66, 22.01], [-2.65, 10.0, 21.77], [-0.53, 8.65, 21.61], [-4.29, 2.3, 33.55], [-3.02, 4.33, 33.36], [-1.12, 2.69, 33.15], [4.21, 7.41, 31.75], [-3.71, 5.67, 31.38], [-3.56, 3.27, 31.02], [-1.24, 2.65, 29.84], [5.43, 6.98, 29.46], [-2.48, 5.27, 29.21], [-3.65, 3.25, 27.86], [-1.79, 1.55, 27.58], [-0.54, 3.63, 27.23], [-2.56, 5.26, 26.03], [-2.38, 2.83, 25.67], [-0.54, 1.12, 25.35], [-0.5, 3.6, 24.15], [-3.04, 4.17, 23.8], [-2.94, 1.74, 23.43], [-0.59, 1.12, 22.31], [-3.56, 5.55, 21.82], [-1.68, 3.76, 21.77]], "largest_force_eV_per_A": 0.025}, "run_times": ["structure search with the learned potential PET-MAD and D3 (201 atoms): 523 s on 16 vCPUs (AMD EPYC).", "r²SCAN+rVV10 relaxation of a slab in our DFT code, 7 runs (75 to 201 atoms): 114 to 838 s each on 16 vCPUs (AMD EPYC).", "r²SCAN+rVV10 single point of a slab in our DFT code, 7 runs (75 to 201 atoms): 65 to 600 s each on 16 vCPUs (AMD EPYC)."]}